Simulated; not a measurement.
{"formula": "Y3Co2Sn4", "space_group": "C2/m", "property": "orbital make-up of the electronic states", "method": {"name": "r²SCAN, with Löwdin's projections of the states", "program": "our DFT code", "known_error": "In our tests on 61 crystals, our DFT code and VASP agreed within 0.05 eV on a centre and 1 point on a share nine times in ten, but another choice of orbitals often changes a share by 10 to 60% of itself, and typically moves a centre by 0.1 eV, or by 0.3 for an early metal's d and 0.7 for a metal's p."}, "notes": ["Our DFT code projects the states on free atoms' orbitals, made orthogonal by Löwdin's method, and our own script averages over energy, so counts and shares are approximate.", "A shell's centre is the mean energy of the middle 80% of its filled states, over all its element's atoms, and its marks are the means around their 10% and 90% points. Its count includes its share of the bonds, so a formally empty shell has one too.", "Energies are from the Fermi level, and states are counted down to −12 eV, or −17 for Y 4d, Sn 5s and Sn 5p. A shell may have gaps between its marks, so its centre is a mean and needn't be a level. Weight in a distant band can pull a mark far out, and the centre too.", "Densities of states are of both spins, and are converged to about 5%, except beside narrow peaks and in dips. Those at the Fermi level are averaged over about 0.1 eV, so beside a steep edge they take in its tail.", "The rest of the states lies in shells that aren't named, such as most elements' outer s, or in no orbital, as between the atoms. Most metals' empty p shells aren't projected on, so their neighbours' counts and shares take in part of that weight.", "The d shell of Y is wide enough to take in part of the neighbours' states, so its weight in the filled states and at the Fermi level can be too high.", "These states are calculated without spin–orbit coupling, which would split Sn 5p.", "The remaining notes are on the crystal's structure and ground state.", "r²SCAN puts the magnetic metals Cr, Fe and Co too low in energy beside many of their compounds, so one that has been made can seem unstable, most of all where that element is among its competing phases.", "r²SCAN can give a metal moments that are too large, or that the real one lacks, and can choose the wrong order."], "caution": "The crystal's structure or ground state is in some doubt; see the notes after the results.", "values": {"filled_shells": {"Y 4d": {"electrons_per_atom": 2.2, "centre_eV": -2.21, "lower_mark_eV": -6.8, "upper_mark_eV": -0.4}, "Co 3d": {"electrons_per_atom": 7.8, "centre_eV": -2.2, "lower_mark_eV": -3.5, "upper_mark_eV": -0.8}, "Sn 5s": {"electrons_per_atom": 1.4, "centre_eV": -7.88, "lower_mark_eV": -9.5, "upper_mark_eV": -4.2}, "Sn 5p": {"electrons_per_atom": 3.0, "centre_eV": -2.83, "lower_mark_eV": -5.6, "upper_mark_eV": -1.0}}, "states_at_the_fermi_level_per_eV_per_atom": 0.46, "mean_states_per_eV_per_atom_in_ranges_from_the_fermi_level": {"−1.5 to 0 eV": 0.74, "−0.3 to 0 eV": 0.49, "0 to 0.3 eV": 0.46, "0 to 1.5 eV": 0.51}, "shares_at_the_fermi_level_percent": {"Co 3d": 38, "Y 4d": 37, "Sn 5p": 18, "Sn 5s": 1, "the rest": 6}, "states_at_the_fermi_level_per_eV_per_atom_of_its_element": {"Y 4d": 0.52, "Co 3d": 0.79, "Sn 5s": 0.016, "Sn 5p": 0.19}}, "structure": {"cell": {"a": 11.203, "b": 4.472, "c": 8.591, "beta": 107.37}, "sites": [["Y", "2a", 0, 0, 0], ["Y", "4i", 0.3662, 0, 0.3157], ["Co", "4i", 0.3048, 0, 0.6234], ["Sn", "4i", 0.088, 0, 0.3917], ["Sn", "4i", 0.297, 0, 0.9197]], "relaxed_in": "r²SCAN", "starting_structure": "a calculated one from the Alexandria database"}, "ground_state": {"method": "r²SCAN", "program": "our DFT code", "energy_above_hull_meV_per_atom": 37, "magnetic_order": "antiferromagnetic"}, "notes_on_the_results": {"notes": ["Within 1.5 eV of the Fermi level the density of states, per eV and atom and averaged over about 0.1 eV, is highest (1.05) at the lower end of that range. Within 1.5 eV of the Fermi level it is lowest (0.45) at +0.40 eV.", "The remaining notes are on the crystal's structure and ground state.", "In its magnetic order, a distortion shifts atoms by up to 0.02 Å, which is averaged out in the structure that is given."]}, "run_times": {"this_property": ["Our DFT code, r²SCAN single point with density of states (18 atoms, 175 k-points, 768-point k-mesh for the density of states, spin-polarised): 9.1 min on 16 vCPUs (AMD EPYC)."]}}